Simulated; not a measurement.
{"material": "amorphous Al₇₇Si₂₃ oxide", "nominal_atomic_percent": {"Al": 29.45, "O": 61.76, "Si": 8.8}, "how_its_cells_were_made": "The learned potential PET-MAD-S 1.6 cooled 6 melts of about 102 atoms (starting temperature 3600 to 4400 K) at 79 to 97 K/ps, with its pressure corrected to DFT's, to 45% of their starting temperature, and then to 300 K in a few ps. VASP, in r²SCAN+rVV10 without spin, then relaxed each glass's atoms and volume at 0 K. Springs kept the hot anions from pairing. So fast a quench leaves more disorder than a real glass has, and the composition may really crystallise or unmix.", "cell": "Number 4 of 6. One cell's values scatter about the glass's.", "atoms_in_the_cell": {"Al": 30, "O": 63, "Si": 9}, "structure": {"method": "A learned potential's quench, last relaxed in r²SCAN+rVV10 by our DFT code.", "cubic_cell_side_angstrom": 10.38, "positions_angstrom": {"Al": [[6.23, 2.3, 5.11], [0.1, 7.89, 1.82], [6.44, 7.44, 4.14], [9.2, 5.34, 9.91], [4.16, 8.45, 7.71], [3.4, 0.85, 5.95], [5.69, 4.78, 3.63], [1.29, 9.71, 7.33], [8.56, 0.07, 7.83], [3.2, 6.64, 2.59], [6.69, 4.32, 0.06], [0.45, 5.34, 2.76], [2.96, 5.28, 7.39], [8.29, 6.32, 7.02], [7.8, 2.68, 2.77], [5.53, 1.86, 0.59], [10.09, 0.67, 2.25], [6.89, 10.09, 3.21], [3.32, 0.36, 8.81], [2.26, 7.68, 9.7], [10.35, 4.81, 5.96], [1.22, 9.74, 4.25], [9.41, 8.33, 9.37], [0.56, 3.15, 1.49], [0.11, 1.28, 9.38], [7.7, 7.11, 1.67], [8.21, 3.2, 7.76], [3.32, 3.37, 3.4], [5.11, 2.91, 7.86], [8.35, 5.65, 3.92]], "O": [[1.08, 8.59, 5.59], [1.6, 7.88, 7.88], [1.54, 0.39, 8.85], [5.67, 2.92, 9.51], [4.99, 3.3, 4.33], [9.98, 5.06, 4.26], [5.18, 5.26, 0.1], [5.43, 6.02, 4.98], [5.22, 0.84, 5.64], [2.69, 2.31, 4.82], [9.26, 6.75, 2.59], [3.98, 5.08, 2.93], [5.22, 0.05, 2.85], [2.99, 10.07, 4.37], [6.6, 3.11, 1.49], [6.6, 6.14, 7.48], [6.9, 8.37, 2.63], [6.64, 2.8, 6.86], [2.97, 9.88, 1.83], [3.93, 1.63, 7.65], [3.06, 6.14, 8.98], [3.83, 1.1, 10.36], [2.25, 3.78, 7.99], [3.84, 2.23, 2.09], [2.59, 4.27, 0.19], [6.36, 9.09, 4.82], [6.67, 0.53, 0.51], [3.54, 8.9, 9.32], [9.98, 9.4, 7.86], [7.83, 6.78, 5.18], [0.39, 0.99, 4.05], [9.66, 0.47, 0.32], [8.83, 6.81, 8.74], [6.75, 6.05, 2.92], [7.2, 1.44, 3.91], [5.71, 9.14, 7.4], [8.36, 0.04, 2.24], [7.73, 5.76, 0.54], [9.96, 6.63, 6.43], [8.8, 4.55, 6.82], [3.18, 6.85, 0.83], [8.02, 9.62, 9.26], [7.46, 4.0, 3.96], [10.23, 4.78, 1.17], [1.37, 1.45, 1.55], [1.77, 5.78, 6.15], [4.14, 7.93, 3.31], [1.43, 6.82, 2.72], [1.59, 3.87, 2.84], [8.7, 8.43, 0.75], [9.47, 2.42, 2.23], [0.41, 9.37, 2.71], [0.64, 7.95, 0.04], [9.19, 1.7, 8.17], [1.45, 0.76, 6.22], [0.39, 5.21, 9.06], [3.17, 9.76, 7.06], [0.64, 2.81, 10.0], [7.65, 0.24, 6.42], [4.56, 4.5, 7.07], [8.11, 3.96, 9.34], [4.08, 6.9, 6.9], [0.33, 3.12, 5.88]], "Si": [[3.65, 5.5, 0.01], [6.21, 9.98, 6.15], [8.11, 10.12, 0.53], [1.1, 1.97, 5.18], [1.46, 4.07, 9.35], [1.03, 7.24, 6.49], [3.94, 9.54, 3.1], [2.95, 1.07, 1.38], [5.34, 5.9, 6.58]]}}, "density": {"method": "The volume that VASP's r²SCAN+rVV10 gave after the learned potential's quench.", "known_error": "It was 4% from the measured density (root mean square) in 45 oxide glasses and dense films.", "g_per_cm3": 3.07}, "thermal_conductivity": {"method": "Calculated by the harmonic theory of Allen and Feldman, in r²SCAN+rVV10 without spin, by our plane-wave PAW DFT code. That relaxed the cell's atoms again at its volume, to 0.003 eV/Å, and found its force constants by perturbation theory, at 500 eV and Γ. They were interpolated to 4×4×4 wavevectors, with the long-ranged forces of the Born charges. A mode's diffusivity sums its couplings to the others by the heat flux, and we gave that sum's delta function a Gaussian's standard deviation of 1.5 meV, which is four spacings of the lower half of the modes. The modes have Bose–Einstein statistics, and the structure is frozen at every temperature. Anharmonicity, the long free paths of sound waves, any electrons' heat and a film's interfaces are left out.", "known_error": "It usually reads low, and it failed its check on films. For about 55 bulk oxide glasses at room temperature, it gave a median 0.8 of the measured value, and 0.65 to 1.1 for eight in ten. About a quarter of those were measured as diffusivities, which we multiplied by our own heat capacities. For 19 oxide and nitride films the median was 0.8 too, but that range was 0.5 to 1.6, and it predicted the changes between one laboratory's films no better than assuming none. In–Zn and In–Ga–Zn oxides read 0.45 to 0.75, and no oxide of Hf or Zr could be checked. Other temperatures are nearly unchecked, and the cold values can be much lower still, as Si₃N₄'s was at 100 K.", "at_300_k_w_per_m_k": 1.39, "along_x_y_and_z_at_300_k_w_per_m_k": [1.45, 1.48, 1.23], "by_temperature_w_per_m_k": {"100 K": 0.511, "150 K": 0.825, "200 K": 1.07, "250 K": 1.25, "300 K": 1.39, "400 K": 1.56, "500 K": 1.66, "600 K": 1.73}}, "dielectric_response": {"method": "Perturbation theory in r²SCAN+rVV10 by our DFT code, on a shifted 2×2×2 mesh, with the ions' part from the harmonic modes at Γ. One soft mode can dominate that part in a cell.", "known_error": "These weren't themselves checked against measurements. In 356 oxide cells both constants were a median 2% above those of a method in VASP, whose static constant erred by about 25% against measured oxides. That one was 1.6 to 1.8 times too high for five of nine films with much La or Zr, and only 0.4 to 0.6 of the four highest measured constants, those of Nb₂O₅, SrTa₂O₆, LaLuO₃ and a bismuth borate.", "electronic_dielectric_constant": 2.72, "static_dielectric_constant": 7.42, "mean_born_charges_e": {"Al": 2.82, "O": -1.79, "Si": 3.12}}, "run_times": ["r²SCAN+rVV10 relaxation, perturbation theory with a field and Allen–Feldman sums in our DFT code (102 atoms): 362 s on 16 vCPUs (AMD EPYC)."]}